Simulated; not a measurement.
{"material": "AlN with Sc on 25% of the cation sites, with the dopants in quasi-random arrangement 3, stress-free", "series": ["AlN with 12 Sc on cation sites, in a cell of 48 formula units, stress-free: the dopants' arrangement changes", "AlN with n Sc on cation sites, in a cell of 48 formula units, with the dopants in quasi-random arrangement 3, stress-free: the number n changes", "AlN with 12 X on cation sites, in a cell of 48 formula units, with the dopants in quasi-random arrangement 3, stress-free: the element X changes"], "method": "Plane-wave PAW DFT in our DFT code, with static nuclei, in a neutral periodic cell of 48 formula units, Al36Sc12N48. Structures were searched with the learned potential PET-MAD, which also proposed the steps, and relaxed on r²SCAN+rVV10's forces at the k-point (¼, ¼, ¼). Values in r²SCAN, PBEsol and LDA are each relaxed again in that functional, on its own lattice, and HSE06's are single points on the r²SCAN+rVV10 structures. Energies, gaps and charges are taken on four k-points that include Γ, after a search for lower electronic states, which also tries spin in the main method, and in the others if the gap is narrow. A gap is between the last filled and the first empty level there, a defect's included. The smooth cutoff is centred at 570 eV, or 510 eV in HSE06. The cell's size and c/a are free, and it keeps its hexagonal shape. The cations are in one fixed quasi-random arrangement. Coordinations are Hoppe's effective ones, with their weighted bond lengths. The dopants' and vacancies' sites aren't searched again in the reversed state, so it can differ in energy. Uniform reversal is a climbing elastic band on which the columns of atoms along c are held in step. The atoms are otherwise free. A barrier is its top over the starting state. That top wasn't tested for a second unstable direction, so a lower way may lie beside it. The polarisation is half the charge that a reversal moves along c, by Berry phases. Those phases, and the images' and the reversed state's energies, are at (¼, ¼, ¼). The steepest slope is the field along c at which the band's own path would run downhill throughout. Nothing is relaxed in a field, so it only estimates the intrinsic coercive field. Real films switch by nuclei and moving walls, at lower fields. The free path holds no atoms, and its barrier depends on the cell's size. It was searched with PET-MAD, on which its way between the saddles rests. The other methods have only the saddle that is highest in the main one.", "known_errors": ["The checks against measurements give mean differences, for r²SCAN+rVV10 unless another method is named. Our marks were set beforehand. A value's is in brackets, and changes between compositions or stresses have to be within 50% of their size, with 80% going the right way.", "The polarisation, against the remanent one of AlScN, AlBN, AlYN, AlGdN, GaScN and ZnMgO films: 7% off on 15 values (mark 10%); the changes are 37% off; 6 of 6 go the right way. This met our marks.", "The steepest slope of a uniform reversal's energy against its polarisation, in stress-free cells, against alloy films' coercive fields: 4.0 times as large on 9 values (mark 50%). This missed our marks. In clamped AlScN it's 6 times. Films switch by nuclei and moving walls.", "That slope's relative changes, against those of coercive fields: the changes are 39% off; 12 of 14 go the right way. This met our marks.", "Barriers have no measured values. Other dopants weren't checked, nor the effects of vacancies.", "VASP's r²SCAN+rVV10 differs by 1% on 6 barriers (of 228 meV per formula unit on average).", "In undoped crystals, on 24 barriers (of 409 meV per formula unit on average), the differences from the RPA are 3% for r²SCAN+rVV10, 4% for r²SCAN, 8% for PBEsol, 4% for LDA and 2% for HSE06.", "The free path is searched twice, the second time harder, and the lower sound one is kept. ", "Our DFT code warns that the Berry phases' mesh is coarse, but 2×2×4 k-points changed 7 polarisations by 0.2% at most.", "Another quasi-random arrangement of the dopants changed 12 uniform barriers by 4% on average, and 19 meV per formula unit at most."], "starting_state": {"r²SCAN+rVV10": {"a_A": 3.222, "c_A": 4.997, "c_over_a": 1.551, "mean_u": 0.3908, "least_and_most_buckling_of_a_column_A": [0.37, 0.62], "volume_per_cation_site_A3": 22.46, "by_element": {"Al": {"coordination": 4.0, "bond_A": 1.905, "bader_charge_e": 2.49}, "Sc": {"coordination": 4.0, "bond_A": 2.062, "bader_charge_e": 1.88}, "N": {"coordination": 3.8, "bond_A": 1.931, "bader_charge_e": -2.34}}}, "gap_eV": {"r²SCAN+rVV10": 4.03, "HSE06": 4.92}}, "uniform_reversal": {"by the layered hexagonal structure": {"motion": "Each buckled layer flattens, and buckles the other way.", "barrier_meV_per_formula_unit": {"r²SCAN+rVV10": 106.5, "r²SCAN": 115.5, "PBEsol": 77.2, "LDA": 71.9, "HSE06": 104.7}, "polarisation_uC_per_cm2": {"r²SCAN+rVV10": 117.1, "r²SCAN": 117.5, "PBEsol": 115.8, "LDA": 116.8}, "steepest_slope_as_a_field_there_and_back_MV_per_cm": {"r²SCAN+rVV10": [16.0, 15.2], "r²SCAN": [17.1, 16.3], "PBEsol": [12.4, 11.8], "LDA": [12.1, 11.5]}, "reversed_state's_energy_meV_per_formula_unit": {"r²SCAN+rVV10": 4.1, "r²SCAN": 4.0, "PBEsol": 3.5, "LDA": 3.7}, "r²SCAN+rVV10": {"anions'_mean_travel_against_the_cations_A": 1.092, "effective_charge_of_an_anion_over_that_travel_e": -3.01, "images": {"charge_switched_uC_per_cm2": [0.0, 7.8, 18.1, 32.2, 52.0, 78.1, 120.6, 155.9, 182.1, 202.0, 216.0, 226.4, 234.2], "energy_meV_per_formula_unit": [0.0, 7.9, 29.3, 60.3, 92.0, 106.1, 96.6, 105.9, 92.1, 61.5, 32.2, 11.8, 4.1], "largest_force_left_eV_per_A": 0.05}}, "top": {"r²SCAN+rVV10": {"a_A": 3.364, "c_A": 4.37, "c_over_a": 1.299, "mean_u": 0.4666, "least_and_most_buckling_of_a_column_A": [0.1, 0.17], "volume_per_cation_site_A3": 21.42, "by_element": {"Al": {"coordination": 4.2, "bond_A": 1.941, "bader_charge_e": 2.51}, "Sc": {"coordination": 4.7, "bond_A": 2.095, "bader_charge_e": 1.88}, "N": {"coordination": 4.2, "bond_A": 1.97, "bader_charge_e": -2.35}}}, "gap_eV": {"r²SCAN+rVV10": 2.37, "HSE06": 3.22}}}}, "lowest_free_path_found": {"search": "PET-MAD relaxed 10 paths, towards 1 reversed state. The one that was kept, by its r²SCAN+rVV10 top, began as the route by the layered hexagonal structure, taken by single columns. It has 21 high summits in PET-MAD, of which r²SCAN+rVV10 refined 1.", "barrier_meV_per_formula_unit": {"r²SCAN+rVV10": 70.7, "r²SCAN": 67.4, "PBEsol": 69.0, "LDA": 71.9, "HSE06": 67.1}, "r²SCAN+rVV10": {"barrier_eV_per_cell": 3.39, "barrier_over_the_lowest_uniform_one": 0.66, "columns_at_the_top": {"under a fifth of the way": 7, "on their way": 1, "over four fifths of the way": 16}}, "top": {"r²SCAN+rVV10": {"a_A": 3.231, "c_A": 5.049, "c_over_a": 1.562, "mean_u": 0.5401, "least_and_most_buckling_of_a_column_A": [-0.64, 0.64], "volume_per_cation_site_A3": 22.83, "by_element": {"Al": {"coordination": 3.9, "bond_A": 1.897, "bader_charge_e": 2.5}, "Sc": {"coordination": 4.0, "bond_A": 2.067, "bader_charge_e": 1.89}, "N": {"coordination": 3.8, "bond_A": 1.926, "bader_charge_e": -2.34}}}, "gap_eV": {"r²SCAN+rVV10": 3.67, "HSE06": 4.5}}}, "changes": {"from": "AlN with Sc on 25% of the cation sites, stress-free", "the barrier to uniform reversal by the layered hexagonal structure, in meV per formula unit": {"r²SCAN+rVV10": -10.9, "r²SCAN": -11.3, "PBEsol": -8.2, "LDA": -7.9, "HSE06": -10.6, "methods_agree_on_the_sign": "yes"}, "the barrier on the lowest free path found, in meV per formula unit": {"r²SCAN+rVV10": -4.5, "r²SCAN": -5.8, "PBEsol": -2.4, "LDA": -1.5, "HSE06": -5.2, "methods_agree_on_the_sign": "too close to tell"}, "the polarisation that reverses by the layered hexagonal structure, in μC/cm²": {"r²SCAN+rVV10": 0.2, "r²SCAN": 0.2, "PBEsol": 0.2, "LDA": 0.2, "methods_agree_on_the_sign": "too close to tell"}}, "r²SCAN+rVV10_structure_at_the_top_by_the_layered_hexagonal_structure": {"cell_A": [[10.093, 0.0, 0.0], [0.0, 11.654, 0.0], [0.0, 0.0, 8.74]], "fractional_positions": {"Al": "0.0007 0.0052 0.9769; 0.1646 0.2474 0.9763; 0.0027 0.1660 0.2345; 0.1677 0.4039 0.2346; 0.9989 0.0039 0.4862; 0.1657 0.2501 0.4874; 0.0012 0.1667 0.7294; 0.1663 0.4120 0.7293; 0.0044 0.4915 0.9741; 0.0032 0.4943 0.4895; 0.1633 0.7467 0.4897; 0.9964 0.6611 0.7335; 0.1668 0.9231 0.7331; 0.3343 0.0104 0.9823; 0.4957 0.2535 0.9775; 0.3342 0.1751 0.2297; 0.4951 0.4163 0.2388; 0.4994 0.2537 0.4867; 0.3333 0.1706 0.7343; 0.4947 0.4149 0.7249; 0.3269 0.4870 0.9800; 0.5064 0.9215 0.2376; 0.3271 0.4927 0.4839; 0.3313 0.6577 0.7318; 0.4986 0.9225 0.7266; 0.8397 0.2491 0.9773; 0.6730 0.0084 0.4914; 0.8368 0.2493 0.4877; 0.6672 0.1733 0.7332; 0.8360 0.4137 0.7327; 0.8361 0.7514 0.9817; 0.6641 0.6686 0.2341; 0.8318 0.9204 0.2338; 0.6657 0.4954 0.4890; 0.6701 0.6670 0.7298; 0.8398 0.9176 0.7296", "Sc": "0.1643 0.7509 0.9651; 0.9995 0.6594 0.2259; 0.1653 0.9229 0.2256; 0.3338 0.0079 0.4782; 0.4992 0.7535 0.9757; 0.3322 0.6565 0.2288; 0.4981 0.7494 0.4835; 0.6710 0.0012 0.9694; 0.6655 0.1687 0.2294; 0.8341 0.4156 0.2303; 0.6622 0.4983 0.9714; 0.8356 0.7526 0.4787", "N": "0.9876 0.0071 0.2121; 0.1654 0.2432 0.2113; 0.0028 0.1678 0.4694; 0.1631 0.4106 0.4692; 0.0016 0.0027 0.7141; 0.1665 0.2477 0.7164; 0.0003 0.1667 0.9584; 0.1653 0.4095 0.9582; 0.0147 0.4872 0.2095; 0.1666 0.7510 0.2104; 0.0088 0.6560 0.4711; 0.1556 0.9113 0.4702; 0.0016 0.4960 0.7168; 0.1652 0.7507 0.7166; 0.9892 0.6556 0.9587; 0.1689 0.9332 0.9596; 0.3489 0.0113 0.2131; 0.4912 0.2586 0.2127; 0.3331 0.1834 0.4639; 0.4991 0.4167 0.4729; 0.3322 0.0060 0.7168; 0.4990 0.2496 0.7143; 0.3327 0.1718 0.9630; 0.4858 0.4110 0.9544; 0.3286 0.4804 0.2174; 0.5063 0.7582 0.2183; 0.3204 0.6571 0.4716; 0.5143 0.9267 0.4725; 0.3290 0.4945 0.7093; 0.4977 0.7499 0.7182; 0.3317 0.6478 0.9582; 0.4887 0.9273 0.9539; 0.6688 0.9933 0.2150; 0.8461 0.2443 0.2131; 0.6672 0.1727 0.4735; 0.8344 0.4147 0.4740; 0.6713 0.0040 0.7156; 0.8362 0.2491 0.7141; 0.6670 0.1818 0.9588; 0.8433 0.4099 0.9581; 0.6510 0.5057 0.2177; 0.8233 0.7562 0.2128; 0.6677 0.6546 0.4682; 0.8347 0.9315 0.4683; 0.6664 0.4980 0.7135; 0.8356 0.7510 0.7173; 0.6774 0.6737 0.9575; 0.8502 0.9115 0.9580"}}, "run_times": ["one route's r²SCAN+rVV10 relaxations and elastic bands in our DFT code, with starts and steps from PET-MAD (96 atoms): 291 s on 16 vCPUs (AMD EPYC).", "a search for paths with PET-MAD, and its r²SCAN+rVV10 saddles in our DFT code, 2 runs (96 atoms): 1,705 to 4,652 s each on 16 vCPUs (Intel Xeon 6975P-C).", "r²SCAN+rVV10 single points in our DFT code, with a search for lower electronic states and Bader charges (96 atoms): 270 s on 16 vCPUs (AMD EPYC).", "the phases, bands and saddle relaxed again in r²SCAN, in our DFT code, with steps from PET-MAD (96 atoms): 706 s on 8 vCPUs (Intel Xeon).", "r²SCAN single points in our DFT code, with a search for lower electronic states (96 atoms): 111 s on 16 vCPUs (AMD EPYC).", "the phases, bands and saddle relaxed again in PBEsol, in our DFT code, with steps from PET-MAD (96 atoms): 803 s on 8 vCPUs (Intel Xeon).", "PBEsol single points in our DFT code, with a search for lower electronic states (96 atoms): 60 s on 16 vCPUs (Intel Xeon).", "the phases, bands and saddle relaxed again in LDA, in our DFT code, with steps from PET-MAD (96 atoms): 527 s on 8 vCPUs (Intel Xeon).", "LDA single points in our DFT code, with a search for lower electronic states (96 atoms): 24 s on 16 vCPUs (AMD EPYC 9R45).", "HSE06 single points in our DFT code, with a search for lower electronic states (96 atoms): 33 s on one H100.", "r²SCAN+rVV10 single points in our DFT code, with a search for lower electronic states and Berry phases (96 atoms): 166 s on 16 vCPUs (AMD EPYC).", "r²SCAN single points in our DFT code, with a search for lower electronic states and Berry phases (96 atoms): 349 s on 16 vCPUs (Intel Xeon).", "PBEsol single points in our DFT code, with a search for lower electronic states and Berry phases (96 atoms): 121 s on 16 vCPUs (Intel Xeon).", "LDA single points in our DFT code, with a search for lower electronic states and Berry phases (96 atoms): 202 s on 16 vCPUs (Intel Xeon)."]}